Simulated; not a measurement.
{"property": "binding energies and charge levels of a defect pair", "host": "silicon", "formula": "Si", "space_group": "Fd-3m", "defect": "Sn on a site of Si next to an interstitial Cu", "symbol": "Sn_Si–Cu_i", "method": "The defects' values and the gaps are calculated by DFT, and not measured. The main ones are the hybrid HSE06's, with r²SCAN's beside them where those were obtained. The program is the DFT code, a plane-wave PAW code, at 420 eV, with one mean-value k-point in each supercell. In every functional the cell is held at r²SCAN's lattice, and the host's sites and the distances between them are r²SCAN's. At each charge r²SCAN relaxed many starts in the small cell (sites, bonds made or broken, spins and random moves), and the best of those in the main cell. HSE06 then relaxed the best few at the charges that might be stable, with further starts where a carrier might settle on one atom. In the main cell the lowest states' energies add r²SCAN's change from that k-point to a 2×2×2 mesh. Charged cells have Kumagai and Oba's correction (Phys. Rev. B 89, 195205), by our own code, with the static permittivity. Band edges are the perfect crystal's in the same functional, a hybrid's from a coarse mesh plus r²SCAN's change to a fine one, and they aren't shifted to the measured gap. As a check of the size, r²SCAN's lowest structures were relaxed again in the large cell. There is no spin–orbit coupling, dispersion term or vibrational energy. Each run's spin is collinear and fixed. Open shells with no net spin were tried only on dangling bonds in a covalent crystal, or where some moments had turned over by themselves. Holes on separate anions were mostly tried only with parallel spins, so their net spin is undecided.", "known_error": "Against 60 measured levels of pairs, most of them in Si and none a deep one in an oxide, this method's HSE06 missed by 0.09 eV on average and by at most 0.42, so close levels or spins may be in the wrong order, and 14 of the 60 came out metastable or at or beyond a band's edge. Against 18 measured binding energies HSE06 missed by 0.21 eV on average and by at most 0.74, nearly always binding too strongly. Other functionals' values weren't checked against measurements. Levels in wide-gap oxides and nitrides are probably less sure, since they move with the share of exact exchange. The large cell moved about 95% of r²SCAN's levels and bindings by 0.09 eV or less, though it tends to move a layered host's further. Searching 61 defects again, with three times the random moves, found a lower state in HSE06 for 5 of them, by 0.2 to 0.5 eV, and at 7 of 183 stable charges.", "definitions": "The two parts are nearest neighbours of their kinds of site, and an interstitial lies beside its partner or on an atom beside it. A binding energy is the separate parts' energy less the pair's, so it's positive where they attract. At a fixed charge the parts share it in the cheapest way that their counted states allow, which may leave a hole (h⁺) or an electron (e⁻) to the crystal. At a given Fermi level each has its own stable charge, and electrons come and go at that level. A neutral defect is the lowest of its neutral state and its charged ones with their carriers given to the crystal, at the band's edge or self-trapped. Each charge has the lowest sites, shape and spin that were found for it, so a level may join states on unlike sites. Levels are thermodynamic. Stable charges, structures and unlabelled values are HSE06's. A level at or just beyond an edge is of a localised state, and may lie inside the real gap, above all where HSE06's is too narrow. Another functional's values are for the same charges, from its own valence band, and may lie outside its own gap. They're left out where no such state was obtained in it, or its lowest isn't counted. A state isn't counted if a carrier has over 30% of its weight spread on the far half of the atoms, so shallow, hydrogen-like levels are missing, and such a donor or acceptor shows as charged across the gap. Nor is one in which the host breaks down at an extreme charge, by joining its anions with more holes than the parts bring or by further atoms leaving their sites, though most that have a milder charge's shape do count, as do most pairs with v_O at +2. Such states weren't searched in full. A state's energy is its cell's less the perfect cell's, with its electrons exchanged at the valence band's top and no reservoir for its atoms. Its nearest atoms are in Å from its middle. An atom's moment is the spin in its share of the cell, which can be a neighbour's dangling bond's. A small v is a vacancy.", "notes_with_values_in_HSE06_unless_they_name_another_method": [], "band_gap_eV": {"HSE06": 1.14, "r2SCAN": 0.77}, "binding_energies": {"at_fixed_charge": [{"reaction": "Sn_Si(0) + Cu_i(+1) → Sn_Si–Cu_i(+1)", "binding_eV": {"HSE06": 0.06, "r2SCAN": 0.04, "r2SCAN_in_the_large_cell": 0.04}}, {"reaction": "Sn_Si(0) + Cu_i(0) → Sn_Si–Cu_i(0)", "binding_eV": {"HSE06": 0.03, "r2SCAN": 0.01, "r2SCAN_in_the_large_cell": 0.02}}], "by_fermi_level_in_HSE06": [{"fermi_level": "the valence band's top", "reaction": "Sn_Si(0) + Cu_i(+1) → Sn_Si–Cu_i(+1)", "binding_eV": {"HSE06": 0.06}}, {"fermi_level": "mid-gap", "reaction": "Sn_Si(0) + Cu_i(+1) → Sn_Si–Cu_i(+1)", "binding_eV": {"HSE06": 0.06}}, {"fermi_level": "the conduction band's bottom", "reaction": "Sn_Si(0) + Cu_i(0) → Sn_Si–Cu_i(0)", "binding_eV": {"HSE06": 0.03}}], "between_neutral_defects_in_HSE06": {"binding_eV": {"HSE06": 0.03}, "with_their_carriers_in_the_crystal": []}}, "stable_charges_in_HSE06": [1, 0], "charge_transition_levels": [{"transition": "(+1/0)", "above_valence_band_eV": {"HSE06": 1.06, "r2SCAN": 0.69, "r2SCAN_in_the_large_cell": 0.67}, "below_conduction_band_in_HSE06_eV": 0.09}], "parts_alone": {"Sn_Si": {"stable_charges_in_HSE06": [0], "charge_transition_levels": []}, "Cu_i": {"stable_charges_in_HSE06": [1, 0], "charge_transition_levels": [{"transition": "(+1/0)", "above_valence_band_eV": {"HSE06": 1.03, "r2SCAN": 0.65, "r2SCAN_in_the_large_cell": 0.64}, "below_conduction_band_in_HSE06_eV": 0.11}]}}, "states": [{"method": "HSE06, with r²SCAN's change to the finer mesh in its energy", "charge": 1, "stable_for_fermi_levels_eV": [0.0, 1.06], "net_spin_μB": 0, "structure": "One Sn lies on a 4-fold site of Si, with 4 Si at 2.52 to 2.59 Å and 1 Cu at 2.77 Å. One Cu lies between the sites, with 9 Si at 2.44 to 2.78 Å and 1 Sn at 2.77 Å. Those two atoms are 2.77 Å apart.", "energy_eV": {"HSE06": -12014.912}, "of_which_Kumagai_Oba_correction_eV": 0.201, "nearest_atoms": ["Sn 1.39 0.00 0.00", "Cu -1.39 0.00 0.00", "Si -2.81 -1.40 -1.40", "Si -2.81 1.40 1.40", "Si -0.11 1.50 -1.49", "Si -0.12 -1.49 1.50", "Si 2.79 1.48 1.48", "Si 2.79 -1.48 -1.48", "Si -4.15 0.00 0.00", "Si -1.44 0.00 -2.77", "Si -1.44 -2.78 0.01", "Si -1.44 2.78 0.00", "Si -1.44 0.00 2.78"], "next_state_found": {"method": "HSE06, with r²SCAN's change to the finer mesh in its energy", "higher_by_eV": {"HSE06": 0.07}, "net_spin_μB": 0, "structure": "One Sn lies on a 4-fold site of Si, with 4 Si at 2.53 to 2.56 Å and 1 Cu at 2.77 Å. One Cu lies between the sites, with 9 Si at 2.39 to 3.05 Å and 1 Sn at 2.77 Å. Those two atoms are 2.77 Å apart."}}, {"method": "HSE06, with r²SCAN's change to the finer mesh in its energy", "charge": 0, "stable_for_fermi_levels_eV": [1.06, 1.14], "net_spin_μB": 1, "structure": "One Sn lies on a 4-fold site of Si, with 4 Si at 2.52 to 2.59 Å and 1 Cu at 2.77 Å. One Cu lies between the sites, with 9 Si at 2.44 to 2.79 Å and 1 Sn at 2.77 Å. Those two atoms are 2.77 Å apart. No atom near it has a moment of 0.1 μB.", "energy_eV": {"HSE06": -12013.853}, "of_which_Kumagai_Oba_correction_eV": 0, "nearest_atoms": ["Sn 1.39 0.01 -0.01", "Cu -1.39 -0.01 0.01", "Si -2.82 -1.38 -1.41", "Si -2.82 1.41 1.38", "Si -0.12 -1.49 1.49", "Si -0.12 1.50 -1.50", "Si 2.79 -1.47 -1.49", "Si 2.79 1.49 1.47", "Si -1.44 -2.75 -0.01", "Si -1.44 0.01 2.75", "Si -4.15 0.01 -0.01", "Si -1.44 0.01 -2.78", "Si -1.44 2.78 -0.01"], "next_state_found": {"method": "HSE06, with r²SCAN's change to the finer mesh in its energy", "higher_by_eV": {"HSE06": 0.09}, "net_spin_μB": 1, "structure": "One Sn lies on a 4-fold site of Si, with 4 Si at 2.53 to 2.56 Å and 1 Cu at 2.74 Å. One Cu lies between the sites, with 9 Si at 2.39 to 3.04 Å and 1 Sn at 2.74 Å. Those two atoms are 2.74 Å apart. No atom near it has a moment of 0.1 μB."}}], "search": {"charges_tried": [-3, -2, -1, 0, 1, 2, 3], "r2SCAN_relaxations_in_the_small_cell": 278, "r2SCAN_relaxations_in_the_main_cell": 13, "HSE06_relaxations": 6}, "host_crystal": {"lattice": "relaxed in r²SCAN", "primitive_cell_Å": ["0.0000 2.7221 -2.7221", "-2.7221 -2.7221 0.0000", "0.0000 2.7221 2.7221"], "atoms_Å": ["Si -2.0415 0.6805 -2.0416", "Si -0.6805 2.0416 2.0416"], "static_permittivity_in_r2SCAN_xx_yy_zz": [11.7, 11.7, 11.7], "supercells": {"small": {"atoms": 64, "nearest_image_Å": 10.9}, "main": {"atoms": 216, "nearest_image_Å": 16.3, "matrix": [[-3, -6, -3], [-3, 0, 3], [-3, 0, -3]], "k_point": [0.23, -0.23, -0.25]}, "large": {"atoms": 512, "nearest_image_Å": 21.8}}}, "run_times": ["search of many r²SCAN relaxations, four at a time, in the small cell, 10 runs (64 to 65 atoms): 409 to 909 s each on 16 vCPUs (AMD EPYC).", "r²SCAN relaxation, in the main cell, 14 runs: 70 to 289 s each on 8 vCPUs (AMD EPYC, Intel Xeon).", "HSE06 band edges, in the primitive cell (2 atoms): 7 s on 32 vCPUs (AMD EPYC).", "r²SCAN band edges, in the primitive cell, 2 runs (2 atoms): 6 to 14 s each on 32 vCPUs (AMD EPYC).", "HSE06 relaxation, in the main cell, 7 runs: 7 to 19 s each on one H100.", "r²SCAN single point, in the main cell on 2×2×2 k-points, 12 runs: 87 to 308 s each on 16 vCPUs (AMD EPYC, Intel Xeon).", "r²SCAN single point, in the main cell, 5 runs: 66 to 175 s each on 8 vCPUs (AMD EPYC).", "r²SCAN relaxation, in the large cell: 113 s on 32 vCPUs (AMD EPYC).", "r²SCAN relaxation, in the large cell, 3 runs: 9 to 15 s each on one H100."]}